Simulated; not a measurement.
{"material": "amorphous Al₆₄Ge₃₆ oxide", "family": "silicate glasses and oxynitrides", "design": {"base": "Al", "second": "Ge", "second_percent": 36, "third": null, "third_percent": 0, "fourth": null, "fourth_percent": 0, "nitrogen": 0}, "nominal_atomic_percent": {"Al": 23.88, "Ge": 13.43, "O": 62.69}, "method": "The learned potential PET-MAD-S 1.6 cooled 6 melts of about 100 atoms (starting temperature 3300 to 3800 K) at 72 to 83 K/ps, with its pressure corrected to DFT's, to 45% of their starting temperature, and then to 300 K in a few ps. r²SCAN+rVV10 then relaxed each glass's atoms and volume at 0 K. Springs kept the hot anions from pairing. So fast a quench leaves more disorder than a real glass has, and the composition may really crystallise or unmix. VASP then calculated the cells in r²SCAN+rVV10 at one k-point, without spin. A cell counts as relaxed if no force is over 0.15 eV/Å. A learned potential proposes how the ions follow a strain or a field, and directions in which it slides are pinned. That can leave one cell's modulus a fifth too high. The moduli are Voigt's averages, an upper bound. Neighbours are counted within 1.32 times the cation's usual distance to its three nearest anions, and their means are over the cations. The mean bond length averages each kind of bond's median. The formation energy is from the elements' crystals and molecules, whose runs had their own cutoff and k-meshes, with no correction. The electrons' responses are plain r²SCAN's. The spectrum is of independent electrons on a finer mesh, with the empty bands raised by HSE06's shift. Tauc's line is fitted where α is 30,000 to 200,000 per cm, and no gap is given where it ends well below the cells' lowest transitions. The index is at 633 nm, from ε∞ in a finite field, with that spectrum's dispersion.", "check_against_measurements": {"summary": "Against measurements on dense films and bulk glasses of oxides and oxynitrides, this method's mean error, and its root-mean-square error in a change, were: density 1% low and 5% (45 cases); Young's modulus 18% low and 21% (29 cases); index 1% high and 3% (34 cases); dielectric constant κ 3% low and 37% (76 cases); Tauc gap 13% low and 23% (31 cases, and 1 with no value). Over amorphous materials of all sorts, they were 1% high and 2% for 50 bond lengths, and 1% high and 13% for 53 coordination numbers. No formation energy or thermal conductivity was compared.", "properties": {"density": {"bar": "met", "least_change_taken_as_resolved": "12%"}, "Young's modulus": {"bar": "missed, with an error in a change of 21% (23% among films), against a bar of 11% and 64% for predicting no change", "least_change_taken_as_resolved": "26%"}, "refractive index": {"bar": "missed, with an error in a change of 4.1% among films, against a bar of 3.5% and 19% for predicting no change", "least_change_taken_as_resolved": "7%"}, "dielectric constant κ": {"bar": "missed, with an error in a change of 37% (45% among films), against a bar of 15% and 90% for predicting no change", "least_change_taken_as_resolved": "45%"}, "Tauc gap": {"bar": "missed, with an error in a change of 23%, against a bar of 9% and 39% for predicting no change", "least_change_taken_as_resolved": "26%"}, "mean bond length": {"bar": "missed, with an error in a change of 2.7% among films, against a bar of 2% and 22% for predicting no change", "least_change_taken_as_resolved": "4%"}, "mean coordination number": {"bar": "missed, with an error in a change of 13% (15% among films), against a bar of 10% and 69% for predicting no change", "least_change_taken_as_resolved": "17%"}}}, "density_g_per_cm3": {"mean": 3.816, "standard_error": 0.019, "cells": 6}, "youngs_modulus_gpa": {"mean": 130.962, "standard_error": 5.284, "cells": 6}, "refractive_index": {"mean": 1.73, "standard_error": 0.004, "cells": 4}, "static_dielectric_constant": {"mean": 8.849, "standard_error": 0.135, "cells": 4}, "tauc_gap_ev": {"mean": 4.845, "standard_error": 0.047, "cells": 4}, "mean_coordination": {"mean": 4.644, "standard_error": 0.041, "cells": 6}, "mean_bond_length_angstrom": {"mean": 1.812, "standard_error": 0.003, "cells": 6}, "formation_energy_ev_per_atom": {"mean": -2.614, "standard_error": 0.006, "cells": 6}, "reuss_lower_bound_on_youngs_modulus_gpa": 123.791, "neighbours": {"Al": {"O": {"number": 4.674, "median_distance_angstrom": 1.819}}, "Ge": {"O": {"number": 4.593, "median_distance_angstrom": 1.8}}, "O": {"Al": {"number": 1.78, "median_distance_angstrom": 1.819}, "Ge": {"number": 0.984, "median_distance_angstrom": 1.8}}}, "spectrum": {"note": "Near and below the gap it includes the defect states that so fast a quench leaves.", "photon_energy_ev": [3.8, 4.3, 4.8, 5.3, 5.8, 6.3, 6.8, 7.3, 7.8], "epsilon_2": [0.0, 0.0, 0.014, 0.089, 0.217, 0.486, 0.767, 0.997, 1.166]}, "notes_on_the_results": {"remarks": ["HSE06's highest filled and lowest empty levels at Γ, which may be a defect's, lie 4.41, 4.73, 4.74, 4.54 eV apart in the cells. It puts the six levels on each side of the gap 1.31 eV further apart, on average, than r²SCAN does.", "Tauc's line is fitted to the cells' mean r²SCAN spectrum of independent electrons, raised by that much, where α is 30,000 to 200,000 cm⁻¹. α first reaches 10,000 cm⁻¹ at 5.25 eV and 100,000 cm⁻¹ at 6.60 eV.", "The cells' own indices are 1.732, 1.719, 1.730, 1.739, and those cells' mean density is 3.832 g/cm³."]}, "run_times": ["melt and quench on the learned potential PET-MAD-S 1.6 (with VASP's single points, to correct its pressure), 6 runs (99 to 102 atoms): 6,655 to 15,200 s each on 4 vCPUs (AMD EPYC).", "r²SCAN+rVV10 relaxation in VASP, 6 runs (99 to 102 atoms): 377 to 640 s each on 16 vCPUs (AMD EPYC, Intel Xeon).", "r²SCAN response to a field in VASP, 4 runs (99 to 102 atoms): 1,113 to 1,725 s each on 16 vCPUs (AMD EPYC).", "r²SCAN+rVV10 force constants in VASP, 4 runs (99 to 102 atoms): 750 to 1,468 s each on 16 vCPUs (AMD EPYC, Intel Xeon).", "r²SCAN+rVV10 elastic constants in VASP, 6 runs (99 to 102 atoms): 1,021 to 1,932 s each on 16 vCPUs (AMD EPYC, Intel Xeon).", "HSE06 levels in VASP, 4 runs (99 to 102 atoms): 197 to 277 s each on 16 vCPUs (AMD EPYC, Intel Xeon).", "r²SCAN optical spectrum in VASP, 4 runs (99 to 102 atoms): 464 to 997 s each on 16 vCPUs (AMD EPYC, Intel Xeon)."]}